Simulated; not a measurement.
{"subject": "A step of wet etching: the Ge–O bond of Ge(GeH₃)(OH)₂–OGeH₃, attacked in water by water, with 3 further water molecules", "context": "The cluster is a free molecule that stands for one site of germanium's native oxide, with no lattice to hold it. The etchant is met in rinses and every aqueous bath. Clusters and etchants are crossed systematically, so this needn't be a workable etch, and one step's rate isn't a film's etch rate.", "cluster_smiles": "[OH][Ge:1]([OH])([GeH3])[O:2][GeH3]", "etchant_smiles": "[OH2:3]", "numbered_atoms": "1 is the centre, 2 leaves it, and 3 or an atom like it attacks. Protons on N, O, S and halogens are free to move, so the names are of the starting forms.", "total_charge": 0, "method": {"search": "A learned potential (OrbMol-v2), with a correction for the solvent that we fitted to DFT, searched at random for the complexes, intermediates and saddles, with protons passing directly or by way of the other molecules. It kept only paths on which the named etchant breaks the named bond, though a water may bind the centre too, and which leave the cluster's other bonds whole. So an attack by another of the molecules, on another bond or on a capping group may be faster. Most of that search ran on a quicker network that we taught to copy the potential, which then refined the lowest. All structures are closed shells, so no path by way of radicals, or of the solid's own electrons and holes, was searched.", "structures_and_vibrations": "B3LYP-D4 in PySCF, in a C-PCM continuum of water with SMD's radii (but at least 2 Å for metals), then converged the lowest candidates, followed each saddle downhill to both its ends by relaxations in short steps, and gave the vibrations, by differences of its forces. Its basis is def2-SVP on H to F, and def2-TZVP on heavier atoms without the main groups' f functions, with diffuse functions on N, chalcogens and halogens. Every structure, vibration and energy here is from DFT or beyond. ", "energies": "Final energies are single points by PySCF, in the def2-TZVPD basis with density fitting, in SMD's continuum of water at 25 °C, with SMD18's radii for Br and I and at least 2 Å for each metal. Elements past Kr have def2's scalar-relativistic core potentials, and there is no other relativity, no spin–orbit coupling and no counterpoise correction. The second continuum is C-PCM, with 1.2 times the van der Waals radii (1.32 Å for H, and at least 2.4 Å for metals) and no surface tensions. The values in a vacuum are on the same structures. There most ions with two or more negative charges don't bind their last electrons, which only the basis holds in. CCSD(T) is a composite estimate of its basis limit in a vacuum, with ωB97M-V's solvation energy added: Hartree–Fock in quadruple zeta, MP2's correlation extrapolated from triple and quadruple zeta (both by PySCF), and Psi4's DLPNO-CCSD(T) less its local MP2 in triple zeta, with its normal cut-offs, but for a tight one on pairs and looser ones on triples. The bases are jun-cc-pV(n+d)Z for H, B to F and Al to Cl, cc-pwCVnZ for the d block, and aug-cc-pwCVnZ less its highest diffuse shell for the heavier p block, with core potentials from Cu on. The d block's outer cores and the heavier p block's d shells are correlated, and other cores are frozen. On 14 small reactions of ours, the local approximation was 0.014 eV (0.6% of their mean size) from canonical CCSD(T) on average, and at most 0.04 eV (3%), and bound every complex a little too weakly.", "charges_and_bond_orders": "Charges, Wiberg's bond orders (both in intrinsic atomic orbitals) and frontier levels are ωB97M-V's in SMD. Atoms are numbered by their lines in that point's own structure, and angles are in degrees.", "free_energies": "A free energy adds to each method's energy the zero-point and thermal terms of a rigid rotor and harmonic oscillator, with Grimme's free-rotor entropy for soft modes, at 1 mol/L. Each state is the lowest arrangement that was found for it, with no symmetry number or entropy of conformers, so values are for one bond. Changes of conformer and of hydrogen bonds, the moves of protons away from an intermediate's centre or within the reactants' and products' complexes, and a metal's uptake of water are all taken to be fast.", "barriers_and_rates": "The barrier is the largest rise in free energy along the path, from the separate reactants, their complex, or any intermediate that is reached before that rise's top. B3LYP-D4, with estimated thermal terms, judges which minima off the path are so reached. But where such a minimum seemed deep enough to raise the barrier, and its way in lay within about 30 kJ/mol of that top, ωB97M-V at 25 °C settles it for all methods. Every method's barrier is along the path that is lowest by ωB97M-V, which needn't be its own lowest. Rates are Eyring's, with no tunnelling or recrossing. The continuum is that of pure water at 25 °C at every temperature, which is a rough stand-in for a hot or concentrated bath, and its own entropy is counted in the energy. Bringing molecules together costs a gas's entropy here, so a barrier from the separate reactants probably grows too fast with temperature, by roughly 15 kJ/mol in 100 K, and these rates give no reliable activation energy."}, "known_errors": "These calculations missed their check against measurements, in every method. On 31 measured rates of molecules in water, ωB97M-V's barriers are 13 kJ/mol (17%) off on average, which is over a hundredfold in rate. It orders 49 of 53 clearly different pairs of molecules' rates rightly, but its differences are about as far off as the measured ones are large. Against 19 etch rates of Si, Ge and their compounds, each taken as one site's barrier, it's 27 kJ/mol (30%) off, and orders only 16 of 21 clear pairs rightly, so it doesn't predict selectivities. Its 22 activation energies are 30 kJ/mol (51%) too low on average. No molecule tested an oxidation, fluoride's attack on Si, or any bond of Si or Ge but Si–O, and nothing tested HfO₂, ZrO₂, a low-k film or any III–V compound but AlN. In our own tests, three new searches in place of the one, with an earlier and less thorough way of following them up, moved 102 barriers by 4 kJ/mol (6%) on average, 13 of them by over 10, and by at most 26. Converging and vibrating the structures again in a triple-zeta basis on every atom moved 21 smaller cases' barriers by 1.2 kJ/mol (1.4%) on average, and by at most 4. The forces leave out the grid's response. Adding it, on a finer grid, moved 34 structures' free energies by 0.3 kJ/mol on average (0.4% of a typical barrier), and by at most 3.", "separate_reactants": {"about": "The zero of every level is the cluster alone at 1 mol/L, and the etchant together with its waters at 13.8 mol/L, which is pure water's 55.3 shared among such clusters, each in the continuum.", "cluster": {"centre": "Ge2", "centre's_charge": 1.36, "centre's_neighbours": [{"atoms": "Ge2–O5", "group": "O(Ge), which leaves", "length_ang": 1.791, "bond_order": 0.76, "charge": -0.95, "hydrogen_bonds_accepted": 0}, {"atoms": "Ge2–O1", "group": "OH", "length_ang": 1.803, "bond_order": 0.75, "charge": -0.88, "hydrogen_bonds_accepted": 0, "angle_from_the_leaving_atom": 104}, {"atoms": "Ge2–O3", "group": "OH", "length_ang": 1.807, "bond_order": 0.74, "charge": -0.89, "hydrogen_bonds_accepted": 0, "angle_from_the_leaving_atom": 107}, {"atoms": "Ge2–Ge4", "group": "GeH₃", "length_ang": 2.442, "bond_order": 0.89, "charge": 0.25, "angle_from_the_leaving_atom": 115}], "highest_filled_eV": -9.857, "lowest_empty_eV": 0.754}, "etchant_with_its_waters": {"molecules": "4 H₂O", "highest_filled_eV": -11.552}}, "mechanism": "associative: the centre takes a new group, and the bond breaks afterwards", "lowest_path_found": [{"point": "the reactants' complex", "molecules": "Ge₃H₈O₃ + 4 H₂O", "free_energy_at_25_C_kJ_per_mol": {"ωB97M-V": 15.9, "PBE0-D3(BJ)": 12.5, "r²SCAN-D4": 11.2, "LC-ωPBE-D3(BJ)": 17.4, "ωB97M-V in C-PCM": 18.0}, "energy_without_thermal_terms_by_ωB97M-V_kJ_per_mol": -43.2, "centre": "Ge2", "centre's_charge": 1.33, "centre's_neighbours": [{"atoms": "Ge2–O5", "group": "O(Ge), which leaves", "length_ang": 1.802, "bond_order": 0.73, "charge": -0.92, "hydrogen_bonds_accepted": 1}, {"atoms": "Ge2–O1", "group": "OH", "length_ang": 1.784, "bond_order": 0.82, "charge": -0.89, "hydrogen_bonds_accepted": 0, "angle_from_the_leaving_atom": 105}, {"atoms": "Ge2–O3", "group": "OH", "length_ang": 1.824, "bond_order": 0.7, "charge": -0.85, "hydrogen_bonds_accepted": 1, "angle_from_the_leaving_atom": 105}, {"atoms": "Ge2–Ge4", "group": "GeH₃", "length_ang": 2.434, "bond_order": 0.91, "charge": 0.28, "angle_from_the_leaving_atom": 114}]}, {"point": "saddle 1", "what": "Between the two ends of its descents, Ge2–O10 forms, H19 moves from O7 to O5 and H25 moves from O10 to O7.", "unstable_mode_per_cm": "640i", "that_mode_mostly_changes": ["O5–H19", "O7–H19"], "free_energy_at_25_C_kJ_per_mol": {"ωB97M-V": 90.8, "PBE0-D3(BJ)": 85.8, "r²SCAN-D4": 74.3, "LC-ωPBE-D3(BJ)": 91.6, "ωB97M-V in C-PCM": 86.5}, "energy_without_thermal_terms_by_ωB97M-V_kJ_per_mol": 35.7, "centre": "Ge2", "centre's_charge": 1.32, "centre's_neighbours": [{"atoms": "Ge2–O5", "group": "O(Ge), which leaves", "length_ang": 1.88, "bond_order": 0.59, "charge": -0.84, "hydrogen_bonds_accepted": 1}, {"atoms": "Ge2–O1", "group": "OH", "length_ang": 1.842, "bond_order": 0.68, "charge": -0.85, "hydrogen_bonds_accepted": 1, "angle_from_the_leaving_atom": 110}, {"atoms": "Ge2–O3", "group": "OH", "length_ang": 1.906, "bond_order": 0.58, "charge": -0.93, "hydrogen_bonds_accepted": 0, "angle_from_the_leaving_atom": 91}, {"atoms": "Ge2–Ge4", "group": "GeH₃", "length_ang": 2.446, "bond_order": 0.9, "charge": 0.24, "angle_from_the_leaving_atom": 119}, {"atoms": "Ge2–O10", "group": "OH", "length_ang": 1.991, "bond_order": 0.5, "charge": -0.9, "hydrogen_bonds_accepted": 1, "angle_from_the_leaving_atom": 88}], "other_changing_bonds": [{"atoms": "O5–H19", "length_ang": 1.244, "bond_order": 0.38}, {"atoms": "O7–H19", "length_ang": 1.175, "bond_order": 0.45}, {"atoms": "O10–H25", "length_ang": 1.621, "bond_order": 0.16}]}, {"point": "intermediate 1", "what": "an adduct", "molecules": "Ge₃H₁₀O₄ + 3 H₂O", "free_energy_at_25_C_kJ_per_mol": {"ωB97M-V": 39.2, "PBE0-D3(BJ)": 43.7, "r²SCAN-D4": 37.7, "LC-ωPBE-D3(BJ)": 44.3, "ωB97M-V in C-PCM": 32.3}, "energy_without_thermal_terms_by_ωB97M-V_kJ_per_mol": -12.9, "centre": "Ge2", "centre's_charge": 1.32, "centre's_neighbours": [{"atoms": "Ge2–O5", "group": "OH(Ge), which leaves", "length_ang": 2.363, "bond_order": 0.21, "charge": -0.83, "hydrogen_bonds_accepted": 0}, {"atoms": "Ge2–O1", "group": "OH", "length_ang": 1.813, "bond_order": 0.73, "charge": -0.87, "hydrogen_bonds_accepted": 0, "angle_from_the_leaving_atom": 78}, {"atoms": "Ge2–O3", "group": "OH", "length_ang": 1.876, "bond_order": 0.64, "charge": -0.87, "hydrogen_bonds_accepted": 1, "angle_from_the_leaving_atom": 172}, {"atoms": "Ge2–Ge4", "group": "GeH₃", "length_ang": 2.433, "bond_order": 0.91, "charge": 0.28, "angle_from_the_leaving_atom": 82}, {"atoms": "Ge2–O8", "group": "OH", "length_ang": 1.82, "bond_order": 0.71, "charge": -0.85, "hydrogen_bonds_accepted": 1, "angle_from_the_leaving_atom": 82}]}, {"point": "saddle 2", "what": "Between the two ends of its descents, Ge2–O5 breaks.", "unstable_mode_per_cm": "88i", "that_mode_mostly_changes": ["Ge2–O5"], "free_energy_at_25_C_kJ_per_mol": {"ωB97M-V": 36.1, "PBE0-D3(BJ)": 41.5, "r²SCAN-D4": 37.1, "LC-ωPBE-D3(BJ)": 39.8, "ωB97M-V in C-PCM": 30.9}, "energy_without_thermal_terms_by_ωB97M-V_kJ_per_mol": -11.7, "note": "By ωB97M-V, with the thermal terms, it lies under a neighbouring minimum, and so is no barrier from that side.", "centre": "Ge2", "centre's_charge": 1.33, "centre's_neighbours": [{"atoms": "Ge2–O5", "group": "OH(Ge), which leaves", "length_ang": 2.657, "bond_order": 0.1, "charge": -0.85, "hydrogen_bonds_accepted": 0}, {"atoms": "Ge2–O1", "group": "OH", "length_ang": 1.811, "bond_order": 0.73, "charge": -0.87, "hydrogen_bonds_accepted": 0, "angle_from_the_leaving_atom": 78}, {"atoms": "Ge2–O3", "group": "OH", "length_ang": 1.829, "bond_order": 0.73, "charge": -0.9, "hydrogen_bonds_accepted": 0, "angle_from_the_leaving_atom": 179}, {"atoms": "Ge2–Ge4", "group": "GeH₃", "length_ang": 2.428, "bond_order": 0.91, "charge": 0.29, "angle_from_the_leaving_atom": 73}, {"atoms": "Ge2–O10", "group": "OH", "length_ang": 1.822, "bond_order": 0.71, "charge": -0.84, "hydrogen_bonds_accepted": 1, "angle_from_the_leaving_atom": 77}], "other_imaginary_modes_counted_as_real_per_cm": ["3i"]}, {"point": "the products' complex", "molecules": "Ge₂H₆O₃ + GeH₄O + 3 H₂O", "free_energy_at_25_C_kJ_per_mol": {"ωB97M-V": 22.4, "PBE0-D3(BJ)": 17.5, "r²SCAN-D4": 16.8, "LC-ωPBE-D3(BJ)": 21.6, "ωB97M-V in C-PCM": 22.5}, "energy_without_thermal_terms_by_ωB97M-V_kJ_per_mol": -31.7, "centre": "Ge2", "centre's_charge": 1.34, "centre's_neighbours": [{"atoms": "Ge2–O5", "group": "OH(Ge), which leaves", "length_ang": 3.656, "bond_order": 0, "charge": -0.86, "hydrogen_bonds_accepted": 1}, {"atoms": "Ge2–O1", "group": "OH", "length_ang": 1.804, "bond_order": 0.76, "charge": -0.88, "hydrogen_bonds_accepted": 0}, {"atoms": "Ge2–O3", "group": "OH", "length_ang": 1.804, "bond_order": 0.74, "charge": -0.86, "hydrogen_bonds_accepted": 1}, {"atoms": "Ge2–Ge4", "group": "GeH₃", "length_ang": 2.439, "bond_order": 0.91, "charge": 0.27}, {"atoms": "Ge2–O9", "group": "OH", "length_ang": 1.809, "bond_order": 0.74, "charge": -0.86, "hydrogen_bonds_accepted": 1}]}], "barrier": {"at_25_C_kJ_per_mol": {"ωB97M-V": 90.8, "PBE0-D3(BJ)": 85.8, "r²SCAN-D4": 74.3, "LC-ωPBE-D3(BJ)": 91.6, "ωB97M-V in C-PCM": 86.5}, "range_over_the_methods_kJ_per_mol": 17.3, "that_range_as_percent_of_ωB97M-V's_barrier": 19, "by_ωB97M-V_it_runs": "from the separate reactants to saddle 1", "its_parts_by_ωB97M-V_kJ_per_mol": {"energy_in_a_vacuum": -2.9, "the_continuum": 38.6, "zero_point_energy": 0.6, "thermal_enthalpy": -5.0, "minus_T_times_entropy": 59.4}, "the_same_rise_by_the_structures'_B3LYP-D4_kJ_per_mol": 88.0}, "rates": [{"celsius": 25, "barrier_by_ωB97M-V_kJ_per_mol": 90.8, "log10_of_the_rate_per_second_in_pure_water": {"ωB97M-V": -3.1, "PBE0-D3(BJ)": -2.2, "r²SCAN-D4": -0.2, "LC-ωPBE-D3(BJ)": -3.3, "ωB97M-V in C-PCM": -2.4}}, {"celsius": 80, "barrier_by_ωB97M-V_kJ_per_mol": 101.8, "log10_of_the_rate_per_second_in_pure_water": {"ωB97M-V": -2.2, "PBE0-D3(BJ)": -1.5, "r²SCAN-D4": 0.2, "LC-ωPBE-D3(BJ)": -2.3, "ωB97M-V in C-PCM": -1.6}}, {"celsius": 160, "barrier_by_ωB97M-V_kJ_per_mol": 118.0, "log10_of_the_rate_per_second_in_pure_water": {"ωB97M-V": -1.3, "PBE0-D3(BJ)": -0.7, "r²SCAN-D4": 0.7, "LC-ωPBE-D3(BJ)": -1.4, "ωB97M-V in C-PCM": -0.8}}], "another_path": {"mechanism": "associative: the centre takes a new group, and the bond breaks afterwards", "points": ["the reactants' complex", {"point": "saddle 3", "what": "Between the two ends of its descents, Ge2–O9 forms, H20 moves from O7 to O10 and H23 moves from O9 to O7.", "unstable_mode_per_cm": "737i", "that_mode_mostly_changes": ["O7–H20", "O10–H20"], "free_energy_at_25_C_kJ_per_mol": {"ωB97M-V": 88.5, "PBE0-D3(BJ)": 79.5, "r²SCAN-D4": 64.6, "LC-ωPBE-D3(BJ)": 88.2, "ωB97M-V in C-PCM": 85.4}, "energy_without_thermal_terms_by_ωB97M-V_kJ_per_mol": 32.2, "note": "By ωB97M-V, with the thermal terms, it lies under a neighbouring minimum, and so is no barrier from that side.", "centre": "Ge2", "centre's_charge": 1.32, "centre's_neighbours": [{"atoms": "Ge2–O5", "group": "O(Ge), which leaves", "length_ang": 1.895, "bond_order": 0.59, "charge": -0.98, "hydrogen_bonds_accepted": 0}, {"atoms": "Ge2–O1", "group": "OH", "length_ang": 1.858, "bond_order": 0.64, "charge": -0.84, "hydrogen_bonds_accepted": 1, "angle_from_the_leaving_atom": 92}, {"atoms": "Ge2–O3", "group": "OH", "length_ang": 1.843, "bond_order": 0.67, "charge": -0.84, "hydrogen_bonds_accepted": 1, "angle_from_the_leaving_atom": 91}, {"atoms": "Ge2–Ge4", "group": "GeH₃", "length_ang": 2.443, "bond_order": 0.89, "charge": 0.24, "angle_from_the_leaving_atom": 91}, {"atoms": "Ge2–O9", "group": "OH", "length_ang": 2.012, "bond_order": 0.46, "charge": -0.86, "hydrogen_bonds_accepted": 1, "angle_from_the_leaving_atom": 175}], "other_changing_bonds": [{"atoms": "O7–H20", "length_ang": 1.215, "bond_order": 0.42}, {"atoms": "O7–H23", "length_ang": 1.068, "bond_order": 0.59}, {"atoms": "O9–H23", "length_ang": 1.427, "bond_order": 0.26}, {"atoms": "O10–H20", "length_ang": 1.205, "bond_order": 0.43}]}, {"point": "intermediate 2", "what": "an adduct", "molecules": "Ge₃H₉O₄⁻ + H₃O⁺ + 2 H₂O", "free_energy_at_25_C_kJ_per_mol": {"ωB97M-V": 91.8, "PBE0-D3(BJ)": 86.5, "r²SCAN-D4": 73.5, "LC-ωPBE-D3(BJ)": 93.0, "ωB97M-V in C-PCM": 89.6}, "energy_without_thermal_terms_by_ωB97M-V_kJ_per_mol": 28.9, "centre": "Ge2", "centre's_charge": 1.32, "centre's_neighbours": [{"atoms": "Ge2–O5", "group": "O(Ge), which leaves", "length_ang": 1.859, "bond_order": 0.63, "charge": -0.89, "hydrogen_bonds_accepted": 1}, {"atoms": "Ge2–O1", "group": "OH", "length_ang": 1.915, "bond_order": 0.57, "charge": -0.93, "hydrogen_bonds_accepted": 0, "angle_from_the_leaving_atom": 92}, {"atoms": "Ge2–O3", "group": "OH", "length_ang": 1.849, "bond_order": 0.67, "charge": -0.84, "hydrogen_bonds_accepted": 1, "angle_from_the_leaving_atom": 112}, {"atoms": "Ge2–Ge4", "group": "GeH₃", "length_ang": 2.445, "bond_order": 0.89, "charge": 0.23, "angle_from_the_leaving_atom": 120}, {"atoms": "Ge2–O8", "group": "OH", "length_ang": 1.978, "bond_order": 0.5, "charge": -0.89, "hydrogen_bonds_accepted": 1, "angle_from_the_leaving_atom": 89}]}, {"point": "saddle 4", "what": "Between the two ends of its descents, H26 moves from O10 to O5.", "unstable_mode_per_cm": "632i", "that_mode_mostly_changes": ["O5–H26", "O10–H26"], "free_energy_at_25_C_kJ_per_mol": {"ωB97M-V": 85.3, "PBE0-D3(BJ)": 80.7, "r²SCAN-D4": 68.1, "LC-ωPBE-D3(BJ)": 86.5, "ωB97M-V in C-PCM": 82.2}, "energy_without_thermal_terms_by_ωB97M-V_kJ_per_mol": 30.6, "note": "By ωB97M-V, with the thermal terms, it lies under a neighbouring minimum, and so is no barrier from that side.", "centre": "Ge2", "centre's_charge": 1.32, "centre's_neighbours": [{"atoms": "Ge2–O5", "group": "O(Ge), which leaves", "length_ang": 1.892, "bond_order": 0.57, "charge": -0.83, "hydrogen_bonds_accepted": 1}, {"atoms": "Ge2–O1", "group": "OH", "length_ang": 1.909, "bond_order": 0.58, "charge": -0.93, "hydrogen_bonds_accepted": 0, "angle_from_the_leaving_atom": 91}, {"atoms": "Ge2–O3", "group": "OH", "length_ang": 1.843, "bond_order": 0.69, "charge": -0.84, "hydrogen_bonds_accepted": 1, "angle_from_the_leaving_atom": 111}, {"atoms": "Ge2–Ge4", "group": "GeH₃", "length_ang": 2.445, "bond_order": 0.9, "charge": 0.24, "angle_from_the_leaving_atom": 119}, {"atoms": "Ge2–O8", "group": "OH", "length_ang": 1.96, "bond_order": 0.52, "charge": -0.89, "hydrogen_bonds_accepted": 1, "angle_from_the_leaving_atom": 89}], "other_changing_bonds": [{"atoms": "O5–H26", "length_ang": 1.214, "bond_order": 0.41}, {"atoms": "O10–H26", "length_ang": 1.205, "bond_order": 0.42}]}, "intermediate 1", "saddle 2", "the products' complex"], "barrier_at_25_C_kJ_per_mol": {"ωB97M-V": 91.8, "PBE0-D3(BJ)": 86.5, "r²SCAN-D4": 73.5, "LC-ωPBE-D3(BJ)": 93.0, "ωB97M-V in C-PCM": 89.6}}, "net_reaction": {"about": "That bond's reaction with the neutral reagent, between separate molecules in the continuum with no explicit water, each at 1 mol/L but for water, which is pure. Against eight measured equilibria, ωB97M-V's net reactions are 28 kJ/mol (109%) too favourable for the four in which HF replaces a borate's OH, and 6 (47%) off on average for the rest.", "smiles": "O + [OH][Ge]([OH])([GeH3])[O][GeH3] >> [OH][GeH3] + [OH][Ge]([OH])([OH])[GeH3]", "free_energy_at_25_C_kJ_per_mol": {"ωB97M-V": -4.4, "PBE0-D3(BJ)": -4.1, "r²SCAN-D4": -5.1, "LC-ωPBE-D3(BJ)": -2.3, "CCSD(T)": -2.2, "ωB97M-V in C-PCM": -2.5}, "energy_without_thermal_terms_by_ωB97M-V_kJ_per_mol": 12.0}, "other_saddles_or_held_points": {"about": "These are the structures' own B3LYP-D4 energies, with no thermal terms, above the reactants' complex. None is on the paths above.", "list": [{"between": ["the reactants' complex", "the products' complex"], "is_a_saddle": true, "energy_kJ_per_mol": 89.4, "changing_bonds_ang": ["Ge–O 1.94", "O–H 1.33", "O–H 1.05", "O–H 1.11", "O–H 1.47"]}]}, "starts_in_the_search": 9636, "series": ["Ge–OGeH₃, with GeH₃ or OH on the centre, in which what changes is the number of OH groups on the centre", "Ge(GeH₃)(OH)₂–OGeH₃ with each etchant"], "structures_ang": {"the separate cluster": ["O -1.070 2.349 0.867", "Ge -0.307 0.720 0.735", "O -0.500 0.260 2.472", "Ge 1.981 0.668 -0.117", "O -1.492 -0.248 -0.196", "Ge -1.241 -1.731 -1.219", "H -1.032 2.835 0.029", "H -0.035 -0.566 2.680", "H 2.518 -0.761 0.043", "H 2.806 1.661 0.714", "H 1.949 1.080 -1.596", "H -1.263 -2.951 -0.283", "H 0.112 -1.588 -1.937", "H -2.427 -1.726 -2.193"], "the reactants' complex": ["O -1.054 2.108 -0.446", "Ge -0.052 0.915 -1.315", "O 1.588 1.094 -0.536", "Ge -0.072 1.230 -3.729", "O -0.658 -0.696 -0.780", "Ge 0.034 -2.342 -1.163", "O -1.866 -0.781 1.684", "O 1.601 0.636 2.198", "O 0.478 -1.880 2.650", "O -0.854 1.774 2.279", "H -1.000 2.025 0.539", "H 2.283 0.626 -1.026", "H -1.497 0.951 -4.228", "H 0.349 2.674 -4.031", "H 0.926 0.228 -4.327", "H 1.490 -2.364 -0.670", "H -0.867 -3.304 -0.380", "H -0.062 -2.537 -2.684", "H -1.699 0.123 2.025", "H -1.515 -0.739 0.762", "H 1.305 -0.293 2.338", "H 1.667 0.740 1.221", "H 0.762 -2.556 2.015", "H -0.409 -1.583 2.327", "H 0.081 1.447 2.371", "H -0.957 2.505 2.906"], "saddle 1": ["O 1.071 1.509 -0.785", "Ge 1.168 0.202 0.509", "O 2.123 -0.897 -0.721", "Ge 2.846 -0.192 2.244", "O -0.328 -0.931 0.397", "Ge -0.405 -2.553 -0.464", "O -2.215 0.427 0.991", "O -3.027 1.285 -1.371", "O -0.716 0.760 -2.721", "O 0.052 1.439 1.599", "H 0.654 2.295 -0.396", "H 1.859 -0.733 -1.640", "H 2.319 0.248 3.623", "H 4.118 0.612 1.911", "H 3.198 -1.690 2.284", "H -1.835 -3.011 -0.140", "H 0.658 -3.459 0.163", "H -0.205 -2.323 -1.968", "H -1.393 -0.349 0.666", "H -2.574 0.813 0.133", "H -3.199 2.237 -1.439", "H -2.209 1.126 -1.913", "H -0.029 1.018 -2.055", "H -0.644 -0.205 -2.785", "H -1.503 1.070 1.330", "H 0.214 1.302 2.545"], "intermediate 1": ["O -1.297 1.032 -1.876", "Ge -0.227 -0.206 -1.097", "O 0.720 -0.652 -2.654", "Ge -1.124 -2.310 -0.266", "O -1.432 0.645 0.749", "Ge -1.939 2.402 0.867", "O -0.533 -0.270 3.149", "O 1.150 0.633 -0.253", "O 1.975 -0.402 2.112", "O 3.199 0.332 -2.217", "H -1.087 1.076 -2.823", "H 0.649 -1.596 -2.864", "H -2.657 -2.230 -0.316", "H -0.638 -2.524 1.174", "H -0.616 -3.441 -1.178", "H -0.798 3.264 0.311", "H -2.178 2.663 2.364", "H -3.224 2.525 0.042", "H -1.119 0.301 1.628", "H -0.881 -1.164 3.287", "H 1.701 -0.053 1.224", "H 1.944 0.642 -0.833", "H 2.283 -1.305 1.944", "H 0.408 -0.402 2.866", "H 2.373 -0.078 -2.577", "H 3.349 1.119 -2.762"], "saddle 2": ["O -1.658 1.347 0.940", "Ge -0.594 1.898 -0.419", "O -1.577 3.211 -1.229", "Ge 1.576 2.881 0.044", "O 0.878 -0.005 0.707", "Ge 0.390 -0.837 2.246", "O -1.960 -1.759 -0.781", "O 0.066 -3.585 -0.625", "O 2.081 -1.780 -1.011", "O -0.706 0.526 -1.613", "H -2.114 2.102 1.345", "H -2.489 2.930 -1.408", "H 1.808 2.829 1.560", "H 2.643 2.081 -0.713", "H 1.559 4.343 -0.442", "H 1.491 -1.860 2.580", "H -0.967 -1.533 2.048", "H 0.311 0.286 3.289", "H -0.699 -2.954 -0.649", "H -2.257 -1.578 0.125", "H 1.390 -2.485 -0.930", "H 0.121 -3.875 0.298", "H 2.030 -1.481 -1.932", "H 1.320 -0.616 0.068", "H -1.129 0.835 -2.431", "H -1.516 -0.921 -1.065"], "the products' complex": ["O 1.080 0.520 2.817", "Ge 0.475 -0.242 1.297", "O 1.902 0.141 0.262", "Ge -0.183 -2.589 1.370", "O -1.339 -0.076 -1.872", "Ge -2.533 -1.453 -1.975", "O -0.261 3.394 0.580", "O 1.268 -0.733 -2.239", "O -0.915 0.750 0.703", "O 2.356 2.823 0.041", "H 0.483 0.364 3.565", "H 1.756 -0.198 -0.662", "H -1.716 -2.654 1.363", "H 0.390 -3.202 2.657", "H 0.405 -3.272 0.128", "H -3.095 -1.368 -3.401", "H -3.606 -1.221 -0.900", "H -1.764 -2.763 -1.743", "H 0.713 3.291 0.430", "H -0.341 3.823 1.445", "H 1.325 -1.699 -2.292", "H 0.296 -0.536 -2.171", "H -0.705 1.723 0.684", "H -1.248 0.256 -0.943", "H 2.262 1.841 0.133", "H 2.994 3.081 0.723"], "saddle 3": ["O 1.348 -0.220 0.803", "Ge 0.286 1.047 -0.044", "O -1.240 0.331 -0.791", "Ge 0.979 3.378 -0.278", "O -0.642 1.434 1.561", "Ge -1.822 0.462 2.500", "O 1.183 -1.942 -2.318", "O -1.911 -2.216 -0.093", "O 1.168 0.486 -1.763", "O 0.711 -2.623 -0.052", "H 1.208 -0.140 1.760", "H -1.083 0.168 -1.735", "H -0.230 4.208 -0.756", "H 1.445 3.932 1.083", "H 2.120 3.534 -1.302", "H -3.171 0.405 1.752", "H -1.275 -0.965 2.717", "H -1.987 1.188 3.851", "H 2.069 -2.219 -2.601", "H 0.964 -2.373 -1.203", "H -1.759 -1.254 -0.287", "H -2.338 -2.235 0.777", "H 1.221 -0.891 -2.132", "H 2.058 0.863 -1.832", "H -0.291 -2.603 -0.002", "H 0.990 -1.757 0.385"], "intermediate 2": ["O -1.439 -1.887 0.169", "Ge 0.169 -1.007 -0.383", "O -0.770 -0.299 -1.810", "Ge 1.438 -3.095 -0.306", "O 0.149 0.115 1.099", "Ge -0.496 -0.414 2.725", "O -2.450 1.672 -1.054", "O 1.693 0.025 -1.109", "O 1.366 2.603 -1.375", "O -0.455 2.450 0.396", "H -2.206 -1.295 0.120", "H -0.162 0.199 -2.379", "H 0.803 -4.115 0.659", "H 1.487 -3.717 -1.717", "H 2.885 -2.810 0.145", "H -0.017 -1.849 2.978", "H 0.146 0.589 3.699", "H -2.028 -0.290 2.727", "H -1.942 0.872 -1.364", "H -3.196 1.326 -0.540", "H 1.573 1.612 -1.299", "H 2.494 -0.153 -0.594", "H 2.173 3.067 -1.106", "H 0.275 2.645 -0.308", "H -1.305 2.255 -0.135", "H -0.184 1.503 0.760"], "saddle 4": ["O -1.439 -1.863 0.146", "Ge 0.166 -1.008 -0.435", "O -0.773 -0.299 -1.853", "Ge 1.435 -3.093 -0.281", "O 0.121 0.141 1.068", "Ge -0.516 -0.392 2.717", "O -2.496 1.651 -1.032", "O 1.679 0.031 -1.122", "O 1.407 2.641 -1.401", "O -0.427 2.417 0.463", "H -2.206 -1.273 0.083", "H -0.169 0.210 -2.417", "H 0.789 -4.072 0.717", "H 1.484 -3.757 -1.671", "H 2.878 -2.787 0.166", "H 0.008 -1.814 2.930", "H 0.120 0.630 3.670", "H -2.046 -0.293 2.701", "H -1.965 0.880 -1.364", "H -3.220 1.261 -0.518", "H 1.586 1.652 -1.325", "H 2.479 -0.154 -0.607", "H 2.234 3.078 -1.149", "H 0.270 2.651 -0.226", "H -1.271 2.265 -0.055", "H -0.129 1.297 0.793"]}, "run_times": ["search by a learned potential (OrbMol-v2) plus a model of solvation (26 atoms): 680 s on 32 vCPUs (AMD EPYC).", "convergence of saddles, with the descents to their ends, by B3LYP-D4 in C-PCM water, in PySCF, 5 runs (26 atoms): 725 to 1,116 s each on 8 vCPUs (AMD EPYC).", "relaxation of the lowest candidates by B3LYP-D4 in C-PCM water, in PySCF, 5 runs (14 to 26 atoms): 228 to 747 s each on 8 vCPUs (AMD EPYC, Intel Xeon).", "vibrations by B3LYP-D4 in C-PCM water, in PySCF, 8 runs (26 atoms): 505 to 886 s each on 32 vCPUs (AMD EPYC).", "def2-TZVPD single points in PySCF, in four functionals in SMD water, and in ωB97M-V also in C-PCM and a vacuum, 9 runs (26 atoms): 491 to 654 s each on 8 vCPUs (AMD EPYC, Intel Xeon).", "search by a learned potential (OrbMol-v2) plus a model of solvation, 3 runs (11 to 14 atoms): 93 to 287 s each on 16 vCPUs (AMD EPYC, Intel Xeon).", "vibrations by B3LYP-D4 in C-PCM water, in PySCF (14 atoms): 234 s on 16 vCPUs (AMD EPYC).", "relaxation of the lowest candidates by B3LYP-D4 in C-PCM water, in PySCF, 4 runs (3 to 12 atoms): 17 to 139 s each on 4 vCPUs (AMD EPYC).", "vibrations by B3LYP-D4 in C-PCM water, in PySCF, 4 runs (3 to 12 atoms): 7 to 235 s each on 4 vCPUs (AMD EPYC, Intel Xeon).", "search by a learned potential (OrbMol-v2) plus a model of solvation, 2 runs (3 to 6 atoms): 10 to 14 s each on 4 vCPUs (AMD EPYC).", "def2-TZVPD single points in PySCF, in four functionals in SMD water, and in ωB97M-V also in C-PCM and a vacuum, 5 runs (3 to 14 atoms): 18 to 258 s each on 4 vCPUs (AMD EPYC)."]}